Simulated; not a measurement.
{"material": "amorphous SiO₂/largely crystalline HfO₂ with an oxide layer of 50% Li and 50% U", "family": "dipole layers between amorphous silica and largely crystalline hafnia", "design": {"dopant": "Li", "codopant": "U", "share": 50}, "added_cations_1e14_per_cm2": {"Li": 3.63, "U": 3.63}, "method": "Learned potentials made this structure. NEP89 quenched the two films, and PET-MAD relaxed them, and then, with every mass set to 25 u, melted the middle of the stack at 5000 K, held it at 3200 K for 4.5 ps, cooled it to 1400 K in 9 ps and then to 100 K, and relaxed it. r²SCAN at 500 eV (PAW, Γ point, dipole correction) then relaxed it for up to 12 steps, towards 0.12 eV/Å. Atoms tagged 0 stayed where the potentials put them, and those tagged 2 moved as one body. The undoped stacks' and crystalline oxides' values were calculated beforehand in the DFT code, with the same PAW files. A threshold shift is the vacuum step of a blank, which is the same stack with a layer of HfO₂, less this stack's.", "check_against_measurements": "This method missed its check: for six elements, differences between mean shifts were 0.32 V off, where 0.25 was allowed and predicting no change gives 0.44. That supports a large change's direction, and not its size. The other quantities are unchecked. No measured shift was compared for Li. No measured shift was compared for U.", "limits": "There is no silicon channel, gate metal or fixed charge, and the layer was put at the interface by hand. The potentials have no explicit long-range electrostatics. PET-MAD's energies favour large dipoles more than r²SCAN's do, so it probably exaggerates differences between layers. The slab's free faces can set its gap. The melt's height is fixed by an assumed volume for each oxide, which the added thickness mostly repeats.", "note": "This is one small glass. Its step scatters from glass to glass by 0.6 to 1.2 V, depending on the layer, so only the mean of many is a prediction. A state's shares are as the DFT code divides it among the atoms, and another division would give other shares.", "zero_of_the_shifts": "The blank only adds HfO₂ to HfO₂, which should shift nothing, yet its vacuum step lies 0.26 ± 0.05 V from that of the stack with no layer, for an unknown cause. So the zero of these shifts is unsure by about that much, and those from the blank were mostly more negative than the measured ones.", "threshold_shift_of_all_cells_V": {"mean": -0.603, "standard_error": 0.077, "cells": 122, "mean_from_the_stack_with_no_layer": -0.338}, "r2SCAN": {"vacuum_step_hafnia_less_silica_eV": -1.98, "slab_gap_eV": 0.686, "highest_filled_state_shares": {"Si": 0.04, "O": 0.94, "Hf": 0.0, "Li": 0.02, "U": 0.0}, "lowest_empty_state_shares": {"Si": 0.0, "O": 0.12, "Hf": 0.01, "Li": 0.0, "U": 0.87}, "threshold_shift_V": 0.047, "largest_force_left_eV_per_angstrom": 0.097, "dopants": {"Li": {"effective_coordination_number": 3.31, "oxygen_bond_angstrom": 1.964, "share_of_its_oxygens_on_Si": 0.5, "share_of_its_oxygens_on_Hf": 0.57}, "U": {"effective_coordination_number": 5.0, "oxygen_bond_angstrom": 2.038, "share_of_its_oxygens_on_Si": 0.1, "share_of_its_oxygens_on_Hf": 0.86}}, "Si_O_Si_bridges": 41, "oxygens_on_one_Si": 14, "O_O_bonds": 0}, "structure_from_the_learned_potentials": {"cell_angstrom": [10.5, 10.5, 29.0], "elements": "Si O O O O Si Si O O O Si O Si O O Si Si O Si Si O O O O O O O Si O O Si O O O O O O O Si O Si Si O O Si O Si O O O O Si O O O O Si O O O Si O O Si O O Si O O Si Si Si O Hf Hf O O O O O O O O Hf O Hf O O O O O Hf O Hf O Hf O O O O O Hf Hf O O Hf Hf O O O O O Hf Hf O O O O Hf Hf O O O O Hf Hf O O O O Hf Hf O O Hf Hf O Hf Hf O O O Hf O Li U U O O O O Li U O O Li O O O O O O O O U Li", "tags": "0000010110110111001010101011001011000011011001010110110111100001101001002212221211111122212121211221211122121112221111221221121112222221122122111111111111111111111111", "positions_angstrom": [[2.89, 8.423, 5.877], [7.888, 6.806, 6.225], [8.286, 2.009, 7.203], [9.665, 8.575, 5.729], [4.387, 8.602, 5.302], [9.421, 5.234, 12.88], [6.776, 9.222, 8.758], [4.154, 3.456, 9.894], [1.215, 4.472, 16.427], [8.072, 8.752, 7.895], [10.279, 10.217, 12.405], [8.969, 7.348, 10.423], [1.938, 3.24, 6.944], [7.056, 10.274, 9.944], [0.08, 8.863, 17.99], [8.599, 5.798, 10.018], [1.843, 8.073, 8.418], [3.144, 2.26, 6.464], [0.615, 9.282, 16.501], [1.388, 6.0, 6.419], [6.155, 2.026, 10.605], [4.971, 0.527, 5.712], [2.294, 5.106, 10.533], [1.742, 9.541, 5.52], [7.624, 0.408, 14.944], [8.966, 5.626, 8.413], [6.858, 7.61, 11.952], [8.49, 7.845, 11.92], [0.643, 9.047, 7.877], [0.4, 2.81, 6.64], [1.042, 1.054, 9.822], [2.182, 4.626, 6.181], [4.587, 10.291, 10.762], [6.992, 5.618, 10.263], [7.006, 9.18, 5.467], [5.868, 2.868, 6.156], [1.496, 6.551, 7.95], [10.315, 5.756, 6.121], [6.087, 6.909, 10.671], [6.129, 7.903, 9.427], [8.16, 8.385, 6.3], [6.306, 1.038, 14.223], [4.98, 0.554, 15.033], [10.125, 0.452, 6.249], [8.85, 5.644, 6.79], [1.638, 2.399, 10.659], [0.329, 9.528, 6.339], [2.345, 7.836, 9.958], [4.987, 1.571, 8.215], [0.339, 0.14, 10.963], [7.61, 9.17, 17.848], [9.874, 1.693, 7.221], [2.265, 0.23, 9.251], [6.339, 0.544, 12.666], [2.157, 7.042, 5.442], [4.547, 6.491, 10.868], [5.982, 0.46, 11.074], [2.475, 6.914, 12.352], [9.934, 1.062, 13.239], [5.635, 9.435, 7.632], [4.702, 1.822, 6.623], [6.578, 3.609, 8.518], [3.113, 8.473, 7.494], [2.928, 6.551, 10.886], [10.211, 0.946, 17.657], [1.97, 3.516, 8.529], [2.536, 3.595, 10.01], [10.328, 1.296, 8.706], [8.047, 4.34, 6.326], [5.478, 2.721, 9.348], [7.188, 3.207, 7.048], [5.518, 9.542, 6.018], [3.464, 2.064, 21.871], [10.463, 0.593, 23.264], [1.889, 7.771, 13.978], [6.959, 2.063, 21.875], [5.208, 4.551, 23.641], [5.214, 6.992, 23.691], [8.751, 5.92, 19.738], [5.215, 9.8, 23.637], [6.868, 6.53, 18.256], [1.747, 0.603, 19.366], [1.871, 5.776, 19.237], [3.471, 4.422, 19.477], [1.011, 7.818, 15.924], [0.055, 4.811, 19.574], [10.46, 4.591, 21.684], [10.458, 7.314, 21.878], [10.468, 9.842, 21.679], [8.517, 3.428, 20.044], [1.716, 9.797, 23.635], [4.012, 9.81, 16.142], [3.461, 4.592, 21.685], [3.381, 9.451, 19.439], [10.461, 2.066, 21.877], [7.104, 10.067, 19.535], [8.522, 7.289, 16.275], [3.461, 7.312, 21.881], [8.709, 4.551, 23.639], [8.802, 8.64, 20.022], [6.966, 7.31, 21.872], [1.8, 6.354, 17.211], [8.447, 2.295, 18.348], [0.368, 4.824, 13.482], [1.715, 1.739, 23.687], [3.464, 0.593, 23.262], [7.29, 3.999, 15.473], [8.707, 6.995, 23.698], [5.273, 8.954, 19.973], [10.368, 3.313, 18.281], [4.09, 0.152, 18.04], [3.467, 9.837, 21.68], [6.962, 5.844, 23.268], [8.71, 3.181, 22.166], [8.638, 2.645, 16.202], [2.575, 6.071, 15.119], [7.17, 3.9, 17.805], [8.895, 9.36, 12.222], [6.96, 0.595, 23.266], [8.711, 8.431, 22.163], [5.211, 3.368, 20.002], [1.709, 4.547, 23.639], [8.715, 9.804, 23.631], [8.857, 0.714, 19.78], [9.542, 1.164, 15.138], [1.711, 8.428, 22.163], [6.721, 1.226, 18.553], [3.587, 5.238, 17.422], [2.957, 3.486, 13.372], [5.209, 1.744, 23.694], [5.21, 3.183, 22.166], [5.214, 8.429, 22.164], [1.705, 6.989, 23.693], [6.962, 9.84, 21.683], [10.457, 5.843, 23.269], [6.866, 4.864, 19.561], [10.381, 6.069, 17.854], [1.712, 3.181, 22.164], [3.458, 5.842, 23.271], [0.996, 2.107, 15.549], [8.709, 1.744, 23.693], [6.962, 4.588, 21.684], [0.011, 10.054, 19.645], [3.16, 2.812, 17.916], [4.023, 10.46, 8.936], [1.442, 1.93, 17.714], [1.949, 4.049, 14.728], [5.514, 8.415, 16.361], [9.904, 9.796, 15.61], [0.872, 9.263, 13.121], [1.704, 3.405, 20.082], [2.835, 9.773, 10.886], [8.765, 7.428, 18.108], [1.629, 8.659, 20.108], [6.323, 2.657, 14.482], [7.565, 9.172, 15.873], [3.352, 8.79, 14.592], [3.281, 7.951, 17.817], [4.96, 5.835, 19.437], [9.282, 4.903, 11.238], [1.919, 10.245, 16.582], [8.314, 4.601, 13.892], [5.925, 5.484, 15.879], [9.26, 6.872, 12.982], [5.05, 6.667, 17.236], [4.987, 1.867, 18.52]]}, "structure_after_r2SCAN": {"cell_angstrom": [10.5, 10.5, 29.0], "elements": "Si O O O O Si Si O O O Si O Si O O Si Si O Si Si O O O O O O O Si O O Si O O O O O O O Si O Si Si O O Si O Si O O O O Si O O O O Si O O O Si O O Si O O Si O O Si Si Si O Hf Hf O O O O O O O O Hf O Hf O O O O O Hf O Hf O Hf O O O O O Hf Hf O O Hf Hf O O O O O Hf Hf O O O O Hf Hf O O O O Hf Hf O O O O Hf Hf O O Hf Hf O Hf Hf O O O Hf O Li U U O O O O Li U O O Li O O O O O O O O U Li", "tags": "0000010110110111001010101011001011000011011001010110110111100001101001002212221211111122212121211221211122121112221111221221121112222221122122111111111111111111111111", "positions_angstrom": [[2.89, 8.423, 5.877], [7.888, 6.806, 6.225], [8.286, 2.009, 7.203], [9.665, 8.575, 5.729], [4.387, 8.602, 5.302], [9.369, 5.221, 12.818], [6.776, 9.222, 8.758], [4.159, 3.463, 9.891], [1.206, 4.367, 16.348], [8.072, 8.752, 7.895], [10.223, 10.241, 12.312], [8.951, 7.337, 10.404], [1.938, 3.24, 6.944], [7.07, 10.276, 9.937], [-0.07, 8.852, 17.806], [8.576, 5.792, 9.989], [1.843, 8.073, 8.418], [3.144, 2.26, 6.464], [0.485, 9.269, 16.326], [1.388, 6.0, 6.419], [6.137, 2.015, 10.598], [4.971, 0.527, 5.712], [2.29, 5.099, 10.501], [1.742, 9.541, 5.52], [7.512, 0.415, 14.878], [8.966, 5.626, 8.413], [6.858, 7.58, 11.963], [8.482, 7.833, 11.892], [0.643, 9.047, 7.877], [0.4, 2.81, 6.64], [1.055, 1.061, 9.786], [2.182, 4.626, 6.181], [4.58, 10.258, 10.681], [6.972, 5.614, 10.251], [7.006, 9.18, 5.467], [5.868, 2.868, 6.156], [1.496, 6.551, 7.95], [10.315, 5.756, 6.121], [6.074, 6.907, 10.67], [6.128, 7.909, 9.438], [8.16, 8.385, 6.3], [6.196, 1.027, 14.143], [4.859, 0.56, 14.944], [10.125, 0.452, 6.249], [8.85, 5.644, 6.79], [1.643, 2.389, 10.658], [0.329, 9.528, 6.339], [2.353, 7.842, 9.956], [4.987, 1.571, 8.215], [0.349, 0.113, 10.898], [7.43, 9.104, 17.647], [9.874, 1.693, 7.221], [2.286, 0.254, 9.211], [6.27, 0.496, 12.617], [2.157, 7.042, 5.442], [4.536, 6.498, 10.896], [5.957, 0.442, 11.016], [2.394, 6.852, 12.31], [9.835, 1.1, 13.112], [5.635, 9.435, 7.632], [4.702, 1.822, 6.623], [6.578, 3.609, 8.518], [3.113, 8.473, 7.494], [2.919, 6.538, 10.854], [10.075, 0.934, 17.462], [1.97, 3.516, 8.529], [2.542, 3.583, 10.002], [10.328, 1.296, 8.706], [8.047, 4.34, 6.326], [5.475, 2.72, 9.337], [7.188, 3.207, 7.048], [5.518, 9.542, 6.018], [3.311, 2.025, 21.659], [10.31, 0.555, 23.052], [1.758, 7.783, 13.85], [6.806, 2.025, 21.663], [5.055, 4.512, 23.428], [5.061, 6.954, 23.479], [8.614, 5.91, 19.556], [5.062, 9.762, 23.425], [6.772, 6.425, 18.006], [1.598, 0.605, 19.176], [1.731, 5.746, 19.061], [3.334, 4.382, 19.267], [0.884, 7.797, 15.777], [-0.092, 4.789, 19.377], [10.307, 4.553, 21.471], [10.305, 7.276, 21.666], [10.315, 9.804, 21.467], [8.366, 3.4, 19.831], [1.563, 9.759, 23.422], [3.878, 9.771, 15.988], [3.308, 4.554, 21.473], [3.237, 9.43, 19.259], [10.308, 2.028, 21.665], [6.94, 10.032, 19.322], [8.447, 7.274, 16.09], [3.308, 7.274, 21.669], [8.556, 4.512, 23.427], [8.65, 8.615, 19.812], [6.813, 7.272, 21.66], [1.656, 6.32, 17.041], [8.288, 2.25, 18.147], [0.292, 4.745, 13.455], [1.562, 1.701, 23.475], [3.311, 0.555, 23.05], [7.157, 4.008, 15.338], [8.554, 6.957, 23.486], [5.127, 8.89, 19.759], [10.214, 3.278, 18.107], [3.966, 0.123, 17.881], [3.314, 9.799, 21.468], [6.809, 5.806, 23.056], [8.557, 3.142, 21.954], [8.539, 2.67, 16.033], [2.443, 6.046, 15.004], [7.001, 3.841, 17.612], [8.858, 9.358, 12.167], [6.807, 0.557, 23.054], [8.558, 8.392, 21.951], [5.068, 3.344, 19.785], [1.556, 4.509, 23.427], [8.562, 9.765, 23.419], [8.693, 0.681, 19.567], [9.423, 1.162, 14.997], [1.558, 8.39, 21.951], [6.569, 1.18, 18.329], [3.475, 5.217, 17.25], [2.895, 3.518, 13.188], [5.056, 1.706, 23.481], [5.057, 3.145, 21.954], [5.061, 8.39, 21.952], [1.552, 6.951, 23.481], [6.809, 9.802, 21.47], [10.304, 5.805, 23.057], [6.738, 4.812, 19.369], [10.238, 6.014, 17.652], [1.559, 3.143, 21.951], [3.305, 5.804, 23.058], [0.929, 2.071, 15.408], [8.556, 1.705, 23.481], [6.81, 4.55, 21.472], [-0.131, 10.05, 19.452], [3.062, 2.774, 17.723], [4.029, 10.413, 8.853], [1.303, 1.952, 17.549], [1.928, 4.029, 14.589], [5.382, 8.355, 16.164], [9.782, 9.788, 15.432], [0.815, 9.319, 13.067], [1.569, 3.354, 19.84], [2.828, 9.801, 10.819], [8.644, 7.404, 17.93], [1.477, 8.641, 19.89], [6.204, 2.652, 14.364], [7.52, 9.114, 15.665], [3.257, 8.758, 14.438], [3.15, 7.928, 17.594], [4.836, 5.827, 19.232], [9.265, 4.886, 11.196], [1.791, 10.224, 16.429], [8.221, 4.622, 13.796], [5.737, 5.456, 15.711], [9.298, 6.868, 12.942], [4.927, 6.661, 17.102], [4.852, 1.852, 18.259]]}, "run_times": ["melt and quench of 2 cells with the learned potential PET-MAD, 64 runs (166 atoms): 2,204 to 5,526 s each on 4 vCPUs (AMD EPYC, Intel Xeon).", "r²SCAN relaxation, 127 runs (166 atoms): 460 to 5,782 s each on 16 vCPUs (AMD EPYC, Intel Xeon).", "HSE06 single point, 4 runs (166 atoms): 668 to 1,312 s each on 16 vCPUs (AMD EPYC, Intel Xeon)."]}